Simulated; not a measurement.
{"formula": "BaMnSe2", "space_group": "P2_1/c", "property": "phonon spectrum", "method": {"name": "harmonic phonons by finite displacements in r²SCAN+rVV10", "program": "The DFT code for the forces and phonopy 4.13 for the interpolation, with our own scripts for the force constants and sums", "known_error": "In our tests of r²SCAN on magnetic insulators, mostly with a U, the highest optical frequency at Γ, without any longitudinal shift, was typically 1% from the measured one and at worst 35% (17 crystals), and the entropy, which lacks the spins' part, up to 22% too low (4)."}, "notes": ["The force constants are from frozen waves at 8 distinct wavevectors, on a superlattice that is at least 15 Å across.", "The LO–TO splitting is from Born charges and ε∞ found by perturbation theory with PBEsol+U, on the crystal as relaxed in PBEsol+U, with a U of 3.9 eV on Mn, so the longitudinal modes and the highest frequency are less sure than the rest.", "The optical frequencies at Γ are without the shift of the longitudinal modes.", "The sums over the modes are given whether or not the crystal survives to each temperature, and leave out anharmonicity, thermal expansion and the spins' part.", "An instability between the calculated wavevectors could be missed, as could a weak one to a uniform strain.", "The Debye temperature is that of a Debye spectrum with the same mean frequency, and can lie far from the usual one, which rests on the sound waves.", "The dispersion's lines are in the reciprocal axes of the conventional cell, and run from Γ up to the wave that doubles the primitive cell. A point with * is interpolated, which is least sure for the lowest branches, and can make a real mode imaginary. At ζ = 0 the longitudinal modes have their shift for that direction.", "Wavevectors q are in the reciprocal axes of the conventional cell.", "The remaining notes are on the crystal's structure and ground state.", "Without a U, the gap in r²SCAN+rVV10 of a compound with moments on an open d shell can be several times too narrow.", "r²SCAN+rVV10 can choose the wrong magnetic order, or give one to a crystal that really has none."], "structure": {"cell": {"a": 7.97, "b": 7.75, "c": 8.076, "beta": 97.3}, "sites": [["Ba", "4e", 0.1549, 0.0706, 0.2726], ["Mn", "4e", 0.4005, 0.6775, 0.1094], ["Se", "4e", 0.1064, 0.7423, 0.513], ["Se", "4e", 0.4405, 0.1528, 0.653]], "relaxed_in": "r²SCAN+rVV10", "starting_structure": "a calculated one from the Alexandria database"}, "values": {"has_imaginary_modes": false, "highest_frequency_cm-1": 270, "optical_frequencies_at_gamma_cm-1": [40, 46, 50, 59, 60, 64, 65, 70, 74, 76, 84, 88, 88, 88, 94, 96, 102, 103, 103, 106, 118, 119, 120, 121, 123, 128, 131, 133, 134, 146, 146, 150, 151, 159, 177, 184, 188, 195, 205, 210, 222, 243, 245, 250, 258], "highest_longitudinal_frequency_at_gamma_cm-1": 270, "frequencies_at_zone_boundary_cm-1": {"q = (1/2, 0, 0)": [26, 33, 35, 42, 44, 56, 57, 62, 66, 69, 72, 72, 80, 82, 83, 86, 92, 93, 94, 96, 102, 105, 108, 111, 112, 117, 124, 126, 131, 132, 140, 141, 145, 150, 152, 152, 156, 178, 182, 188, 194, 206, 209, 222, 245, 246, 262, 267], "q = (0, 1/2, 0)": [35, 35, 45, 45, 46, 46, 63, 63, 64, 64, 73, 73, 77, 77, 80, 80, 84, 84, 95, 95, 104, 104, 108, 108, 115, 115, 129, 129, 131, 131, 143, 143, 151, 151, 155, 155, 161, 161, 178, 178, 215, 215, 225, 225, 246, 246, 251, 251], "q = (0, 0, 1/2)": [36, 36, 43, 43, 55, 55, 60, 60, 68, 68, 70, 70, 75, 75, 81, 81, 85, 85, 97, 97, 106, 106, 113, 113, 117, 117, 121, 121, 137, 137, 141, 141, 144, 144, 150, 150, 168, 168, 184, 184, 210, 210, 218, 218, 250, 250, 253, 253], "q = (0, 1/2, 1/2)": [36, 36, 42, 42, 46, 46, 57, 57, 64, 64, 68, 68, 77, 77, 83, 83, 97, 97, 100, 100, 107, 107, 113, 113, 119, 119, 125, 125, 137, 137, 142, 142, 145, 145, 147, 147, 155, 155, 185, 185, 203, 203, 231, 231, 249, 249, 251, 251], "q = (1/2, 1/2, 0)": [36, 36, 49, 49, 51, 51, 62, 62, 63, 63, 67, 67, 76, 76, 84, 84, 92, 92, 95, 95, 105, 105, 108, 108, 115, 115, 126, 126, 132, 132, 141, 141, 150, 150, 152, 152, 159, 159, 178, 178, 214, 214, 219, 219, 246, 246, 258, 258], "q = (1/2, 0, 1/2)": [39, 39, 47, 47, 56, 56, 59, 59, 67, 67, 76, 76, 79, 79, 84, 84, 91, 91, 92, 92, 96, 96, 114, 114, 118, 118, 123, 123, 132, 132, 141, 141, 144, 144, 146, 146, 167, 167, 182, 182, 211, 211, 218, 218, 248, 248, 254, 254], "q = (1/2, 1/2, 1/2)": [41, 41, 46, 46, 57, 57, 60, 60, 65, 65, 65, 65, 73, 73, 79, 79, 98, 98, 103, 103, 105, 105, 112, 112, 116, 116, 121, 121, 138, 138, 140, 140, 144, 144, 148, 148, 156, 156, 184, 184, 202, 202, 232, 232, 245, 245, 253, 253]}, "dispersion_cm-1": {"(ζ, 0, 0)": {"ζ = 0": [0, 0, 0, 40, 46, 51, 59, 60, 64, 65, 70, 74, 76, 84, 88, 88, 88, 96, 96, 102, 103, 103, 113, 118, 120, 121, 123, 128, 130, 133, 133, 134, 145, 146, 150, 151, 159, 177, 184, 188, 196, 205, 210, 222, 243, 250, 258, 267], "ζ = 1/4*": [15, 20, 37, 40, 45, 51, 53, 57, 64, 71, 71, 76, 77, 81, 84, 89, 89, 91, 96, 101, 104, 107, 111, 113, 116, 119, 122, 125, 131, 132, 137, 139, 145, 149, 150, 151, 158, 178, 183, 188, 195, 206, 209, 222, 244, 249, 260, 267], "ζ = 1/2": [26, 33, 35, 42, 44, 56, 57, 62, 66, 69, 72, 72, 80, 82, 83, 86, 92, 93, 94, 96, 102, 105, 108, 111, 112, 117, 124, 126, 131, 132, 140, 141, 145, 150, 152, 152, 156, 178, 182, 188, 194, 206, 209, 222, 245, 246, 262, 267]}, "(0, ζ, 0)": {"ζ = 0": [0, 0, 0, 40, 46, 50, 59, 60, 64, 65, 70, 74, 77, 84, 88, 88, 88, 94, 96, 102, 103, 104, 106, 118, 119, 120, 123, 128, 130, 131, 133, 134, 145, 146, 151, 159, 160, 178, 184, 188, 195, 210, 222, 231, 244, 245, 250, 258], "ζ = 1/4*": [19, 25, 34, 43, 47, 49, 56, 61, 64, 65, 70, 73, 78, 81, 81, 85, 86, 94, 98, 100, 102, 106, 107, 107, 116, 118, 127, 129, 131, 131, 137, 144, 145, 147, 151, 158, 159, 175, 177, 182, 205, 215, 220, 230, 244, 246, 249, 256], "ζ = 1/2": [35, 35, 45, 45, 46, 46, 63, 63, 64, 64, 73, 73, 77, 77, 80, 80, 84, 84, 95, 95, 104, 104, 108, 108, 115, 115, 129, 129, 131, 131, 143, 143, 151, 151, 155, 155, 161, 161, 178, 178, 215, 215, 225, 225, 246, 246, 251, 251]}, "(0, 0, ζ)": {"ζ = 0": [0, 0, 0, 40, 46, 51, 59, 60, 64, 65, 70, 74, 76, 84, 88, 88, 88, 96, 97, 102, 103, 103, 106, 118, 119, 120, 121, 123, 128, 133, 134, 144, 145, 146, 150, 151, 166, 177, 184, 188, 205, 210, 212, 222, 243, 250, 255, 258], "ζ = 1/4*": [17, 24, 35, 43, 51, 53, 58, 58, 63, 68, 70, 73, 73, 81, 84, 87, 87, 93, 96, 100, 105, 108, 108, 111, 116, 119, 122, 125, 134, 134, 136, 144, 144, 147, 148, 151, 165, 174, 184, 186, 209, 212, 212, 221, 245, 251, 254, 255], "ζ = 1/2": [36, 36, 43, 43, 55, 55, 60, 60, 68, 68, 70, 70, 75, 75, 81, 81, 85, 85, 97, 97, 106, 106, 113, 113, 117, 117, 121, 121, 137, 137, 141, 141, 144, 144, 150, 150, 168, 168, 184, 184, 210, 210, 218, 218, 250, 250, 253, 253]}}, "density_of_states": {"bin_width_cm-1": 20, "percent_of_modes": [0, 4, 12, 14, 12, 13, 10, 13, 3, 4, 5, 3, 8, 1]}, "mean_frequency_cm-1": 124, "mean_frequency_by_element_cm-1": {"Ba": 88, "Mn": 158, "Se": 125}, "debye_temperature_of_the_mean_frequency_K": 238, "widest_gap_cm-1": 11, "branch_groups": [{"branches": 44, "range_cm-1": [0, 232], "kinetic_energy_percent": {"Se": 51, "Ba": 27, "Mn": 21}}, {"branches": 4, "range_cm-1": [243, 270], "kinetic_energy_percent": {"Mn": 65, "Se": 35}}], "zero_point_energy_meV_per_atom": 23.1, "vibrational_free_energy_meV_per_atom": {"50 K": 22, "100 K": 15, "200 K": -11, "298 K": -49, "600 K": -209, "1000 K": -481}, "vibrational_entropy_J_per_K_mol_atoms": {"50 K": 6.9, "100 K": 17.5, "200 K": 32.2, "298 K": 41.7, "600 K": 58.8, "1000 K": 71.4}, "isochoric_heat_capacity_J_per_K_mol_atoms": {"50 K": 11.3, "100 K": 18.9, "200 K": 23.1, "298 K": 24.1, "600 K": 24.7, "1000 K": 24.9}, "isochoric_specific_heat_at_298_K_J_per_g_K": 0.275, "mean_on_site_force_constant_N_per_m": {"Ba": 72, "Mn": 98, "Se": 88}, "rms_displacement_along_one_axis_at_298_K_Å": {"Ba": 0.116, "Mn": 0.129, "Se": 0.123}, "rms_displacement_along_one_axis_at_0_K_Å": {"Ba": 0.041, "Mn": 0.052, "Se": 0.047}, "rms_displacement_by_axis_at_298_K_Å": {"Ba": {"a": 0.118, "b": 0.116, "c": 0.118}, "Mn": {"a": 0.123, "b": 0.129, "c": 0.141}, "Se": {"a": 0.125, "b": 0.124, "c": 0.121}}}, "ground_state": {"method": "r²SCAN+rVV10", "program": "dft", "energy_above_hull_meV_per_atom": 88, "magnetic_order": "antiferromagnetic"}, "notes_on_the_results": {"notes": ["The zone's boundary is listed only where a wave doubles the cell. The softest mode there has 48% of its kinetic energy on Ba and 44% on Se, and moves the atoms mostly along c.", "The forces are those of its calculated antiferromagnetic order at 0 K."]}, "run_times": {"this_property": ["r²SCAN+rVV10 single point, 109 runs (spin-polarised): from 22 s (32 atoms, 16 k-points) to 2.8 min (64 atoms, 8 k-points) on 16 vCPUs, summing to 2.7 h.", "PBEsol+U single point (32 atoms, 12 k-points, spin-polarised): 36 s on 4 vCPUs (Intel Xeon).", "PBEsol+U single point (32 atoms, 40 k-points, spin-polarised): 49 s on 16 vCPUs (Intel Xeon).", "PBEsol+U relaxation (32 atoms, 12 k-points, spin-polarised, 5 steps): 42 s on 16 vCPUs (Intel Xeon).", "PBEsol+U single point with band energies, 2 runs (32 atoms, 40 k-points, spin-polarised): 29 s (bands at 5 k-points) and 83 s (bands at 43 k-points) on 16 vCPUs (Intel Xeon).", "PBEsol+U DFPT permittivity and Born charges with their ground state (32 atoms, 18 k-points, further k-points of its own for the field's response, spin-polarised): 5.6 min on 16 vCPUs (Intel Xeon).", "phonopy, phonon spectrum and thermal properties from given force constants (16 atoms): 6 s on 4 vCPUs (Intel Xeon).", "phonopy, phonon density of states from given force constants (16 atoms): 2 s on 4 vCPUs (Intel Xeon).", "phonopy, phonon dispersion from given force constants (16 atoms): 2 s on 4 vCPUs (Intel Xeon).", "Together these used 45 vCPU-hours."]}}